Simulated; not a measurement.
{"series": "XPS lines: the O vacancy in a stack of amorphous Al₂O₃ on β-Ga₂O₃(-201), by its depth at interface 2, β-Ga₂O₃(-201) over amorphous Al₂O₃", "what_changes": "its depth. The atom with the hole differs too, as each member says", "about": "These values are gathered from the members' own records, and the series may have further members that aren't given here. A pair of members is compared in the methods that have both. The methods disagree on it if two put it in opposite orders, each by more than any stated margin, and it's otherwise too close to tell if one is within that margin. Signs are counted likewise. A percentage is null where the mean size is within the margin. Agreement between methods doesn't show that they're right.", "quantities": [{"quantity": "the change that the defect makes in an atom's Al 2p binding energy, in eV, with the defect in charge 0", "methods_and_checks": ["XPS binding energies by ΔSCF in VASP 6.6.1, with plane waves to 420 eV and PAW potentials, in the screened hybrid HSE06, the meta-GGA r²SCAN and the GGA PBEsol, each self-consistent. A binding energy is the total energy with one core electron taken from one atom, less the ground state's, with the atoms held. The valence electrons relax about the hole. The hole is spherical and has no spin, and the other core electrons are frozen, so there are no multiplets, spin–orbit splittings, satellites or widths. The structures were relaxed beforehand in our DFT code's HSE06. The runs have the one k-point (¼, ¼, ¼). The electron leaves the cell, and the hole's periodic images are removed by this study's own solution of Komsa and Pasquarello's model, with the layers' calculated optical permittivities. That leaves a lone hole at its nearest interface, with the thick layer on each side going on for ever, and with any layer of under 8.5 Å between them as it is. No layer has free carriers. The defect has the lowest form that a search found near its site, from starts that were built by rule or proposed by learned potentials. It's named as it was built, and its bonds show what it became. Only a few of the added and near atoms have a hole. Most near ones were picked for a bond to an added atom or for the largest change of their potential in our DFT code, so they aren't typical. Each charge has the spin that a search for lower electronic states found in our DFT code, and keeps it with the hole. Of the charges that stayed at the defect, those given are up to three that HSE06 has lowest as the Fermi level crosses the upper half of the gap of β-Ga₂O₃, with the one at its top, and the neutral one of a bare O vacancy. None under −4 was tried, and those over +4 only for some impurities and added protons. The defect's own images are removed by that model too, with static permittivities, and its cell is lined up with the clean stack at the far atoms. Each binding energy is calculated as a difference from the same line in a gas, and put on an absolute scale by the measured Al 2p at 79.33 eV in Al(C₅H₇O₂)₃ (as given in Schaaf, Lawrence Berkeley Laboratory preprint LBL-4176, 1975, on an old scale that is probably about 0.2 eV low). A shift uses no measured value. The valence edge of β-Ga₂O₃ is its bulk's, at the layer's middle in the clean stack, in each functional's own bands, and a crystal's includes spin–orbit coupling. Its distance from this cell's last filled level is our DFT code's, with r²SCAN's for PBEsol. A measurement from the Fermi level is higher by that level's height over the edge. Against measurements, this study's HSE06 values (r²SCAN's at metals) were off on average by 0.32 eV (28.4%) in 55 shifts of atoms at interfaces or defects (with the right sign in 50 of the 51 of 0.3 eV or more), 0.33 eV (12.1%) in 16 shifts between layers (with the right sign in 16 of the 16 of 0.3 eV or more) and 0.42 eV (42% of a typical shift of 1 eV) in 38 lines counted from another element's or from a metal's Fermi level. Our marks are 25% with nine right signs in ten for each of the first two groups, and 0.5 eV for the third. By those, the first misses. Without GeO₂'s values, whose miss led us to change Ge's PAW file, the first group was 0.29 eV (26.6%) off, and the first misses. 49 more measured values have no calculated one. A measured peak's assignment to a bonding is itself often inferred, and some were measured on another shell, as Ga's and Ge's 3d. As a test of the frozen core, HSE06's shifts between gas molecules were set against all-electron ΔSCF in PySCF: Al 2p was, on average over 2 shifts, 0.15 eV (12%) off. Each value is one atom's, in one small model, and atoms of one bonding differ by a few tenths of an eV in a glass. The core is frozen but for the hole."], "members": [{"member": "a vacancy of O (built at O222), 5.4 Å into the amorphous Al₂O₃ from interface 2: Al177, 1.6 Å from the defect's centre, with bonds to three O and one Al", "HSE06": -1.3, "r²SCAN": -1.33}, {"member": "a vacancy of O (built at O259), 4.4 Å into the amorphous Al₂O₃ from interface 2: Al168, 1.7 Å from the defect's centre, with bonds to four O", "HSE06": -0.71, "r²SCAN": -0.74, "PBEsol": -0.57}, {"member": "a vacancy of O (built at O218), 2.6 Å into the amorphous Al₂O₃ from interface 2: Al168, 1.8 Å from the defect's centre, with bonds to four O and one Al", "HSE06": -0.27, "r²SCAN": -0.31, "PBEsol": -0.23}, {"member": "a vacancy of O (built at O208), 1.9 Å into the amorphous Al₂O₃ from interface 2: Al168, 3.4 Å from the defect's centre, with bonds to five O", "HSE06": -0.11, "r²SCAN": -0.1, "PBEsol": -0.09}, {"member": "a vacancy of O (built at O208), 1.9 Å into the amorphous Al₂O₃ from interface 2: Al172, 1.7 Å from the defect's centre, with bonds to three O", "r²SCAN": -0.86, "PBEsol": -0.72}, {"member": "a vacancy of O (built at O229), 1.0 Å into the amorphous Al₂O₃ from interface 2: Al151, 1.9 Å from the defect's centre, with bonds to four O", "HSE06": -0.12, "r²SCAN": -0.16, "PBEsol": -0.1}]}, {"quantity": "the change that the defect makes in an atom's Al 2p binding energy, in eV, with the defect in charge +2", "methods_and_checks": ["XPS binding energies by ΔSCF in VASP 6.6.1, with plane waves to 420 eV and PAW potentials, in the screened hybrid HSE06, the meta-GGA r²SCAN and the GGA PBEsol, each self-consistent. A binding energy is the total energy with one core electron taken from one atom, less the ground state's, with the atoms held. The valence electrons relax about the hole. The hole is spherical and has no spin, and the other core electrons are frozen, so there are no multiplets, spin–orbit splittings, satellites or widths. The structures were relaxed beforehand in our DFT code's HSE06. The runs have the one k-point (¼, ¼, ¼). The electron leaves the cell, and the hole's periodic images are removed by this study's own solution of Komsa and Pasquarello's model, with the layers' calculated optical permittivities. That leaves a lone hole at its nearest interface, with the thick layer on each side going on for ever, and with any layer of under 8.5 Å between them as it is. No layer has free carriers. The defect has the lowest form that a search found near its site, from starts that were built by rule or proposed by learned potentials. It's named as it was built, and its bonds show what it became. Only a few of the added and near atoms have a hole. Most near ones were picked for a bond to an added atom or for the largest change of their potential in our DFT code, so they aren't typical. Each charge has the spin that a search for lower electronic states found in our DFT code, and keeps it with the hole. Of the charges that stayed at the defect, those given are up to three that HSE06 has lowest as the Fermi level crosses the upper half of the gap of β-Ga₂O₃, with the one at its top, and the neutral one of a bare O vacancy. None under −4 was tried, and those over +4 only for some impurities and added protons. The defect's own images are removed by that model too, with static permittivities, and its cell is lined up with the clean stack at the far atoms. Each binding energy is calculated as a difference from the same line in a gas, and put on an absolute scale by the measured Al 2p at 79.33 eV in Al(C₅H₇O₂)₃ (as given in Schaaf, Lawrence Berkeley Laboratory preprint LBL-4176, 1975, on an old scale that is probably about 0.2 eV low). A shift uses no measured value. The valence edge of β-Ga₂O₃ is its bulk's, at the layer's middle in the clean stack, in each functional's own bands, and a crystal's includes spin–orbit coupling. Its distance from this cell's last filled level is our DFT code's, with r²SCAN's for PBEsol. A measurement from the Fermi level is higher by that level's height over the edge. Against measurements, this study's HSE06 values (r²SCAN's at metals) were off on average by 0.32 eV (28.4%) in 55 shifts of atoms at interfaces or defects (with the right sign in 50 of the 51 of 0.3 eV or more), 0.33 eV (12.1%) in 16 shifts between layers (with the right sign in 16 of the 16 of 0.3 eV or more) and 0.42 eV (42% of a typical shift of 1 eV) in 38 lines counted from another element's or from a metal's Fermi level. Our marks are 25% with nine right signs in ten for each of the first two groups, and 0.5 eV for the third. By those, the first misses. Without GeO₂'s values, whose miss led us to change Ge's PAW file, the first group was 0.29 eV (26.6%) off, and the first misses. 49 more measured values have no calculated one. A measured peak's assignment to a bonding is itself often inferred, and some were measured on another shell, as Ga's and Ge's 3d. As a test of the frozen core, HSE06's shifts between gas molecules were set against all-electron ΔSCF in PySCF: Al 2p was, on average over 2 shifts, 0.15 eV (12%) off. Each value is one atom's, in one small model, and atoms of one bonding differ by a few tenths of an eV in a glass. The core is frozen but for the hole."], "members": [{"member": "a vacancy of O (built at O222), 5.4 Å into the amorphous Al₂O₃ from interface 2: Al177, 3.5 Å from the defect's centre, with bonds to four O", "note": "With the defect in charge +2, Al177 lies 1.7 Å from its own site in the clean stack; 7 bonds beyond the defect's own atoms have formed or broken, so the changes include a rearrangement of the stack."}, {"member": "a vacancy of O (built at O259), 4.4 Å into the amorphous Al₂O₃ from interface 2: Al168, 2.1 Å from the defect's centre, with bonds to four O", "HSE06": 1.83, "r²SCAN": 1.76, "PBEsol": 1.7}, {"member": "a vacancy of O (built at O218), 2.6 Å into the amorphous Al₂O₃ from interface 2: Al168, 1.7 Å from the defect's centre, with bonds to five O", "note": "With the defect in charge +2, 7 bonds beyond the defect's own atoms have formed or broken, so the changes include a rearrangement of the stack."}, {"member": "a vacancy of O (built at O208), 1.9 Å into the amorphous Al₂O₃ from interface 2: Al168, 3.2 Å from the defect's centre, with bonds to five O", "HSE06": 1.58, "r²SCAN": 1.54, "PBEsol": 1.47}, {"member": "a vacancy of O (built at O208), 1.9 Å into the amorphous Al₂O₃ from interface 2: Al172, 1.7 Å from the defect's centre, with bonds to four O", "r²SCAN": 1.13, "PBEsol": 1.08}, {"member": "a vacancy of O (built at O229), 1.0 Å into the amorphous Al₂O₃ from interface 2: Al151, 2.2 Å from the defect's centre, with bonds to four O", "HSE06": 1.11, "r²SCAN": 1.07, "PBEsol": 1.04}]}, {"quantity": "the change that the defect makes in an atom's O 1s binding energy, in eV, with the defect in charge 0", "methods_and_checks": ["XPS binding energies by ΔSCF in VASP 6.6.1, with plane waves to 420 eV and PAW potentials, in the screened hybrid HSE06, the meta-GGA r²SCAN and the GGA PBEsol, each self-consistent. A binding energy is the total energy with one core electron taken from one atom, less the ground state's, with the atoms held. The valence electrons relax about the hole. The hole is spherical and has no spin, and the other core electrons are frozen, so there are no multiplets, spin–orbit splittings, satellites or widths. The structures were relaxed beforehand in our DFT code's HSE06. The runs have the one k-point (¼, ¼, ¼). The electron leaves the cell, and the hole's periodic images are removed by this study's own solution of Komsa and Pasquarello's model, with the layers' calculated optical permittivities. That leaves a lone hole at its nearest interface, with the thick layer on each side going on for ever, and with any layer of under 8.5 Å between them as it is. No layer has free carriers. The defect has the lowest form that a search found near its site, from starts that were built by rule or proposed by learned potentials. It's named as it was built, and its bonds show what it became. Only a few of the added and near atoms have a hole. Most near ones were picked for a bond to an added atom or for the largest change of their potential in our DFT code, so they aren't typical. Each charge has the spin that a search for lower electronic states found in our DFT code, and keeps it with the hole. Of the charges that stayed at the defect, those given are up to three that HSE06 has lowest as the Fermi level crosses the upper half of the gap of β-Ga₂O₃, with the one at its top, and the neutral one of a bare O vacancy. None under −4 was tried, and those over +4 only for some impurities and added protons. The defect's own images are removed by that model too, with static permittivities, and its cell is lined up with the clean stack at the far atoms. Each binding energy is calculated as a difference from the same line in a gas, and put on an absolute scale by the measured O 1s at 539.9 eV in H₂O (as given in Huang, J. Chem. Theory Comput., 20, 7990, 2024). A shift uses no measured value. The valence edge of β-Ga₂O₃ is its bulk's, at the layer's middle in the clean stack, in each functional's own bands, and a crystal's includes spin–orbit coupling. Its distance from this cell's last filled level is our DFT code's, with r²SCAN's for PBEsol. A measurement from the Fermi level is higher by that level's height over the edge. Against measurements, this study's HSE06 values (r²SCAN's at metals) were off on average by 0.32 eV (28.4%) in 55 shifts of atoms at interfaces or defects (with the right sign in 50 of the 51 of 0.3 eV or more), 0.33 eV (12.1%) in 16 shifts between layers (with the right sign in 16 of the 16 of 0.3 eV or more) and 0.42 eV (42% of a typical shift of 1 eV) in 38 lines counted from another element's or from a metal's Fermi level. Our marks are 25% with nine right signs in ten for each of the first two groups, and 0.5 eV for the third. By those, the first misses. Without GeO₂'s values, whose miss led us to change Ge's PAW file, the first group was 0.29 eV (26.6%) off, and the first misses. 49 more measured values have no calculated one. A measured peak's assignment to a bonding is itself often inferred, and some were measured on another shell, as Ga's and Ge's 3d. Of the shifts in the first two groups, O's 12 were 0.50 eV (32.1%) off. As a test of the frozen core, HSE06's shifts between gas molecules were set against all-electron ΔSCF in PySCF: O 1s was, on average over 15 shifts, 0.02 eV (1%) off. Each value is one atom's, in one small model, and atoms of one bonding differ by a few tenths of an eV in a glass. The core is frozen but for the hole."], "members": [{"member": "a vacancy of O (built at O222), 5.4 Å into the amorphous Al₂O₃ from interface 2: O206, 2.8 Å from the defect's centre, with bonds to three Al", "HSE06": -0.29, "r²SCAN": -0.27, "PBEsol": -0.26}, {"member": "a vacancy of O (built at O222), 5.4 Å into the amorphous Al₂O₃ from interface 2: O231, 4.8 Å from the defect's centre, with bonds to three Al", "HSE06": -0.08, "r²SCAN": -0.08, "PBEsol": -0.08}, {"member": "a vacancy of O (built at O222), 5.4 Å into the amorphous Al₂O₃ from interface 2: O262, 2.3 Å from the defect's centre, with bonds to three Al", "PBEsol": -0.5}, {"member": "a vacancy of O (built at O259), 4.4 Å into the amorphous Al₂O₃ from interface 2: O218, 2.4 Å from the defect's centre, with bonds to three Al", "HSE06": -0.29, "r²SCAN": -0.26, "PBEsol": -0.2}, {"member": "a vacancy of O (built at O218), 2.6 Å into the amorphous Al₂O₃ from interface 2: O259, 2.3 Å from the defect's centre, with bonds to three Al", "HSE06": 0.15, "r²SCAN": 0.14, "PBEsol": 0.15}, {"member": "a vacancy of O (built at O218), 2.6 Å into the amorphous Al₂O₃ from interface 2: O265, 4.5 Å from the defect's centre, with bonds to three Al", "HSE06": -0.05, "r²SCAN": -0.05, "PBEsol": -0.04}, {"member": "a vacancy of O (built at O208), 1.9 Å into the amorphous Al₂O₃ from interface 2: O229, 2.4 Å from the defect's centre, with bonds to three Al", "HSE06": -0.09, "r²SCAN": -0.08, "PBEsol": -0.06}, {"member": "a vacancy of O (built at O208), 1.9 Å into the amorphous Al₂O₃ from interface 2: O259, 2.9 Å from the defect's centre, with bonds to three Al", "HSE06": -0.26, "r²SCAN": -0.26, "PBEsol": -0.22}, {"member": "a vacancy of O (built at O229), 1.0 Å into the amorphous Al₂O₃ from interface 2: O208, 2.5 Å from the defect's centre, with bonds to three Al", "HSE06": 0.05, "r²SCAN": 0.06, "PBEsol": 0.07}, {"member": "a vacancy of O (built at O229), 1.0 Å into the amorphous Al₂O₃ from interface 2: O252, 4.8 Å from the defect's centre, with bonds to two Al", "HSE06": 0.04, "r²SCAN": 0.04, "PBEsol": 0.04}, {"member": "a vacancy of O (built at O229), 1.0 Å into the amorphous Al₂O₃ from interface 2: O267, 2.5 Å from the defect's centre, with bonds to two Al and one Ga", "HSE06": -0.16, "r²SCAN": -0.15, "PBEsol": -0.14}, {"member": "a vacancy of O (built at O142), 0.8 Å into the β-Ga₂O₃ from interface 2: O235, 2.6 Å from the defect's centre, with bonds to two Al and one Ga", "HSE06": 0.3, "r²SCAN": 0.27, "PBEsol": 0.26}, {"member": "a vacancy of O (built at O142), 0.8 Å into the β-Ga₂O₃ from interface 2: O252, 4.6 Å from the defect's centre, with bonds to two Al and one Ga", "HSE06": 0.01, "r²SCAN": 0.01, "PBEsol": 0.02}, {"member": "a vacancy of O (built at O102), 3.1 Å into the β-Ga₂O₃ from interface 2: O107, 3.0 Å from the defect's centre, with bonds to three Ga", "HSE06": -0.03, "r²SCAN": -0.03, "PBEsol": -0.01}, {"member": "a vacancy of O (built at O102), 3.1 Å into the β-Ga₂O₃ from interface 2: O119, 5.0 Å from the defect's centre, with bonds to four Ga", "HSE06": 0.02, "r²SCAN": 0.02, "PBEsol": 0.03}, {"member": "a vacancy of O (built at O102), 3.1 Å into the β-Ga₂O₃ from interface 2: O127, 2.6 Å from the defect's centre, with bonds to three Ga and one Al", "HSE06": 0.15, "r²SCAN": 0.14, "PBEsol": 0.14}, {"member": "a vacancy of O (built at O67), 6.0 Å into the β-Ga₂O₃ from interface 2: O139, 4.8 Å from the defect's centre, with bonds to three Ga", "HSE06": -0.06, "r²SCAN": -0.06, "PBEsol": -0.05}, {"member": "a vacancy of O (built at O67), 6.0 Å into the β-Ga₂O₃ from interface 2: O73, 2.5 Å from the defect's centre, with bonds to three Ga", "HSE06": 0.19, "r²SCAN": 0.18, "PBEsol": 0.18}]}, {"quantity": "the change that the defect makes in an atom's O 1s binding energy, in eV, with the defect in charge +2", "methods_and_checks": ["XPS binding energies by ΔSCF in VASP 6.6.1, with plane waves to 420 eV and PAW potentials, in the screened hybrid HSE06, the meta-GGA r²SCAN and the GGA PBEsol, each self-consistent. A binding energy is the total energy with one core electron taken from one atom, less the ground state's, with the atoms held. The valence electrons relax about the hole. The hole is spherical and has no spin, and the other core electrons are frozen, so there are no multiplets, spin–orbit splittings, satellites or widths. The structures were relaxed beforehand in our DFT code's HSE06. The runs have the one k-point (¼, ¼, ¼). The electron leaves the cell, and the hole's periodic images are removed by this study's own solution of Komsa and Pasquarello's model, with the layers' calculated optical permittivities. That leaves a lone hole at its nearest interface, with the thick layer on each side going on for ever, and with any layer of under 8.5 Å between them as it is. No layer has free carriers. The defect has the lowest form that a search found near its site, from starts that were built by rule or proposed by learned potentials. It's named as it was built, and its bonds show what it became. Only a few of the added and near atoms have a hole. Most near ones were picked for a bond to an added atom or for the largest change of their potential in our DFT code, so they aren't typical. Each charge has the spin that a search for lower electronic states found in our DFT code, and keeps it with the hole. Of the charges that stayed at the defect, those given are up to three that HSE06 has lowest as the Fermi level crosses the upper half of the gap of β-Ga₂O₃, with the one at its top, and the neutral one of a bare O vacancy. None under −4 was tried, and those over +4 only for some impurities and added protons. The defect's own images are removed by that model too, with static permittivities, and its cell is lined up with the clean stack at the far atoms. Each binding energy is calculated as a difference from the same line in a gas, and put on an absolute scale by the measured O 1s at 539.9 eV in H₂O (as given in Huang, J. Chem. Theory Comput., 20, 7990, 2024). A shift uses no measured value. The valence edge of β-Ga₂O₃ is its bulk's, at the layer's middle in the clean stack, in each functional's own bands, and a crystal's includes spin–orbit coupling. Its distance from this cell's last filled level is our DFT code's, with r²SCAN's for PBEsol. A measurement from the Fermi level is higher by that level's height over the edge. Against measurements, this study's HSE06 values (r²SCAN's at metals) were off on average by 0.32 eV (28.4%) in 55 shifts of atoms at interfaces or defects (with the right sign in 50 of the 51 of 0.3 eV or more), 0.33 eV (12.1%) in 16 shifts between layers (with the right sign in 16 of the 16 of 0.3 eV or more) and 0.42 eV (42% of a typical shift of 1 eV) in 38 lines counted from another element's or from a metal's Fermi level. Our marks are 25% with nine right signs in ten for each of the first two groups, and 0.5 eV for the third. By those, the first misses. Without GeO₂'s values, whose miss led us to change Ge's PAW file, the first group was 0.29 eV (26.6%) off, and the first misses. 49 more measured values have no calculated one. A measured peak's assignment to a bonding is itself often inferred, and some were measured on another shell, as Ga's and Ge's 3d. Of the shifts in the first two groups, O's 12 were 0.50 eV (32.1%) off. As a test of the frozen core, HSE06's shifts between gas molecules were set against all-electron ΔSCF in PySCF: O 1s was, on average over 15 shifts, 0.02 eV (1%) off. Each value is one atom's, in one small model, and atoms of one bonding differ by a few tenths of an eV in a glass. The core is frozen but for the hole."], "members": [{"member": "a vacancy of O (built at O222), 5.4 Å into the amorphous Al₂O₃ from interface 2: O206, 3.0 Å from the defect's centre, with bonds to three Al", "note": "With the defect in charge +2, Al177 lies 1.7 Å from its own site in the clean stack; 7 bonds beyond the defect's own atoms have formed or broken, so the changes include a rearrangement of the stack."}, {"member": "a vacancy of O (built at O222), 5.4 Å into the amorphous Al₂O₃ from interface 2: O231, 4.6 Å from the defect's centre, with bonds to three Al", "note": "With the defect in charge +2, Al177 lies 1.7 Å from its own site in the clean stack; 7 bonds beyond the defect's own atoms have formed or broken, so the changes include a rearrangement of the stack."}, {"member": "a vacancy of O (built at O222), 5.4 Å into the amorphous Al₂O₃ from interface 2: O262, 2.6 Å from the defect's centre, with bonds to three Al", "note": "With the defect in charge +2, Al177 lies 1.7 Å from its own site in the clean stack; 7 bonds beyond the defect's own atoms have formed or broken, so the changes include a rearrangement of the stack."}, {"member": "a vacancy of O (built at O259), 4.4 Å into the amorphous Al₂O₃ from interface 2: O218, 2.2 Å from the defect's centre, with bonds to three Al", "HSE06": 2.45, "r²SCAN": 2.39, "PBEsol": 2.27}, {"member": "a vacancy of O (built at O218), 2.6 Å into the amorphous Al₂O₃ from interface 2: O259, 2.0 Å from the defect's centre, with bonds to three Al", "note": "With the defect in charge +2, 7 bonds beyond the defect's own atoms have formed or broken, so the changes include a rearrangement of the stack."}, {"member": "a vacancy of O (built at O218), 2.6 Å into the amorphous Al₂O₃ from interface 2: O265, 4.0 Å from the defect's centre, with bonds to three Al", "note": "With the defect in charge +2, 7 bonds beyond the defect's own atoms have formed or broken, so the changes include a rearrangement of the stack."}, {"member": "a vacancy of O (built at O208), 1.9 Å into the amorphous Al₂O₃ from interface 2: O229, 2.1 Å from the defect's centre, with bonds to three Al", "HSE06": 1.28, "r²SCAN": 1.27, "PBEsol": 1.19}, {"member": "a vacancy of O (built at O208), 1.9 Å into the amorphous Al₂O₃ from interface 2: O259, 1.7 Å from the defect's centre, with bonds to three Al", "note": "Going by the potential at this atom in our DFT code's HSE06, a cell of twice the area would add -0.10 eV to its line.", "HSE06": 1.83, "r²SCAN": 1.81, "PBEsol": 1.71}, {"member": "a vacancy of O (built at O229), 1.0 Å into the amorphous Al₂O₃ from interface 2: O208, 2.4 Å from the defect's centre, with bonds to three Al", "HSE06": 1.43, "PBEsol": 1.32}, {"member": "a vacancy of O (built at O229), 1.0 Å into the amorphous Al₂O₃ from interface 2: O252, 4.4 Å from the defect's centre, with bonds to three Al", "HSE06": 1.47, "r²SCAN": 1.43, "PBEsol": 1.35}, {"member": "a vacancy of O (built at O229), 1.0 Å into the amorphous Al₂O₃ from interface 2: O267, 2.1 Å from the defect's centre, with bonds to two Al and one Ga", "HSE06": 0.81, "r²SCAN": 0.8, "PBEsol": 0.71}, {"member": "a vacancy of O (built at O142), 0.8 Å into the β-Ga₂O₃ from interface 2: O235, 1.9 Å from the defect's centre, with bonds to two Ga and one Al", "note": "With the defect in charge +2, 7 bonds beyond the defect's own atoms have formed or broken, so the changes include a rearrangement of the stack."}, {"member": "a vacancy of O (built at O142), 0.8 Å into the β-Ga₂O₃ from interface 2: O252, 4.4 Å from the defect's centre, with bonds to two Al and one Ga", "note": "With the defect in charge +2, 7 bonds beyond the defect's own atoms have formed or broken, so the changes include a rearrangement of the stack."}, {"member": "a vacancy of O (built at O102), 3.1 Å into the β-Ga₂O₃ from interface 2: O107, 2.9 Å from the defect's centre, with bonds to three Ga", "HSE06": 0.97, "r²SCAN": 0.93, "PBEsol": 0.86}, {"member": "a vacancy of O (built at O102), 3.1 Å into the β-Ga₂O₃ from interface 2: O119, 4.8 Å from the defect's centre, with bonds to four Ga", "HSE06": 0.61, "PBEsol": 0.51}, {"member": "a vacancy of O (built at O102), 3.1 Å into the β-Ga₂O₃ from interface 2: O127, 2.1 Å from the defect's centre, with bonds to three Ga", "HSE06": 0.94, "PBEsol": 0.85}, {"member": "a vacancy of O (built at O67), 6.0 Å into the β-Ga₂O₃ from interface 2: O139, 4.6 Å from the defect's centre, with bonds to four Ga"}, {"member": "a vacancy of O (built at O67), 6.0 Å into the β-Ga₂O₃ from interface 2: O73, 2.5 Å from the defect's centre, with bonds to three Ga", "HSE06": 1.07, "r²SCAN": 1.03, "PBEsol": 0.99}]}, {"quantity": "the change that the defect makes in an atom's Ga 2p binding energy, in eV, with the defect in charge 0", "methods_and_checks": ["XPS binding energies by ΔSCF in VASP 6.6.1, with plane waves to 420 eV and PAW potentials, in the screened hybrid HSE06, the meta-GGA r²SCAN and the GGA PBEsol, each self-consistent. A binding energy is the total energy with one core electron taken from one atom, less the ground state's, with the atoms held. The valence electrons relax about the hole. The hole is spherical and has no spin, and the other core electrons are frozen, so there are no multiplets, spin–orbit splittings, satellites or widths. The structures were relaxed beforehand in our DFT code's HSE06. The runs have the one k-point (¼, ¼, ¼). The electron leaves the cell, and the hole's periodic images are removed by this study's own solution of Komsa and Pasquarello's model, with the layers' calculated optical permittivities. That leaves a lone hole at its nearest interface, with the thick layer on each side going on for ever, and with any layer of under 8.5 Å between them as it is. No layer has free carriers. The defect has the lowest form that a search found near its site, from starts that were built by rule or proposed by learned potentials. It's named as it was built, and its bonds show what it became. Only a few of the added and near atoms have a hole. Most near ones were picked for a bond to an added atom or for the largest change of their potential in our DFT code, so they aren't typical. Each charge has the spin that a search for lower electronic states found in our DFT code, and keeps it with the hole. Of the charges that stayed at the defect, those given are up to three that HSE06 has lowest as the Fermi level crosses the upper half of the gap of β-Ga₂O₃, with the one at its top, and the neutral one of a bare O vacancy. None under −4 was tried, and those over +4 only for some impurities and added protons. The defect's own images are removed by that model too, with static permittivities, and its cell is lined up with the clean stack at the far atoms. Each binding energy is calculated as a difference from the same line in a gas. A shift uses no measured value. The valence edge of β-Ga₂O₃ is its bulk's, at the layer's middle in the clean stack, in each functional's own bands, and a crystal's includes spin–orbit coupling. Its distance from this cell's last filled level is our DFT code's, with r²SCAN's for PBEsol. A measurement from the Fermi level is higher by that level's height over the edge. Against measurements, this study's HSE06 values (r²SCAN's at metals) were off on average by 0.32 eV (28.4%) in 55 shifts of atoms at interfaces or defects (with the right sign in 50 of the 51 of 0.3 eV or more), 0.33 eV (12.1%) in 16 shifts between layers (with the right sign in 16 of the 16 of 0.3 eV or more) and 0.42 eV (42% of a typical shift of 1 eV) in 38 lines counted from another element's or from a metal's Fermi level. Our marks are 25% with nine right signs in ten for each of the first two groups, and 0.5 eV for the third. By those, the first misses. Without GeO₂'s values, whose miss led us to change Ge's PAW file, the first group was 0.29 eV (26.6%) off, and the first misses. 49 more measured values have no calculated one. A measured peak's assignment to a bonding is itself often inferred, and some were measured on another shell, as Ga's and Ge's 3d. Of the shifts in the first two groups, Ga's 6 were 0.39 eV (55%) off, too small. As a test of the frozen core, HSE06's shifts between gas molecules were set against all-electron ΔSCF in PySCF: Ga 2p was, on average over 2 shifts, 0.08 eV (5%) too large. Each value is one atom's, in one small model, and atoms of one bonding differ by a few tenths of an eV in a glass. The core is frozen but for the hole."], "members": [{"member": "a vacancy of O (built at O142), 0.8 Å into the β-Ga₂O₃ from interface 2: Ga13, 1.9 Å from the defect's centre, with bonds to five O and one Ga", "HSE06": -0.29, "r²SCAN": -0.27, "PBEsol": -0.23}, {"member": "a vacancy of O (built at O142), 0.8 Å into the β-Ga₂O₃ from interface 2: Ga5, 1.5 Å from the defect's centre, with bonds to three O and one Ga", "HSE06": -0.88, "r²SCAN": -0.86, "PBEsol": -0.77}, {"member": "a vacancy of O (built at O102), 3.1 Å into the β-Ga₂O₃ from interface 2: Ga19, 1.5 Å from the defect's centre, with bonds to three O", "HSE06": -0.97, "r²SCAN": -0.94}, {"member": "a vacancy of O (built at O67), 6.0 Å into the β-Ga₂O₃ from interface 2: Ga31, 2.1 Å from the defect's centre, with bonds to five O", "HSE06": 0.04, "r²SCAN": 0.03, "PBEsol": 0.04}]}, {"quantity": "the change that the defect makes in an atom's Ga 2p binding energy, in eV, with the defect in charge +2", "methods_and_checks": ["XPS binding energies by ΔSCF in VASP 6.6.1, with plane waves to 420 eV and PAW potentials, in the screened hybrid HSE06, the meta-GGA r²SCAN and the GGA PBEsol, each self-consistent. A binding energy is the total energy with one core electron taken from one atom, less the ground state's, with the atoms held. The valence electrons relax about the hole. The hole is spherical and has no spin, and the other core electrons are frozen, so there are no multiplets, spin–orbit splittings, satellites or widths. The structures were relaxed beforehand in our DFT code's HSE06. The runs have the one k-point (¼, ¼, ¼). The electron leaves the cell, and the hole's periodic images are removed by this study's own solution of Komsa and Pasquarello's model, with the layers' calculated optical permittivities. That leaves a lone hole at its nearest interface, with the thick layer on each side going on for ever, and with any layer of under 8.5 Å between them as it is. No layer has free carriers. The defect has the lowest form that a search found near its site, from starts that were built by rule or proposed by learned potentials. It's named as it was built, and its bonds show what it became. Only a few of the added and near atoms have a hole. Most near ones were picked for a bond to an added atom or for the largest change of their potential in our DFT code, so they aren't typical. Each charge has the spin that a search for lower electronic states found in our DFT code, and keeps it with the hole. Of the charges that stayed at the defect, those given are up to three that HSE06 has lowest as the Fermi level crosses the upper half of the gap of β-Ga₂O₃, with the one at its top, and the neutral one of a bare O vacancy. None under −4 was tried, and those over +4 only for some impurities and added protons. The defect's own images are removed by that model too, with static permittivities, and its cell is lined up with the clean stack at the far atoms. Each binding energy is calculated as a difference from the same line in a gas. A shift uses no measured value. The valence edge of β-Ga₂O₃ is its bulk's, at the layer's middle in the clean stack, in each functional's own bands, and a crystal's includes spin–orbit coupling. Its distance from this cell's last filled level is our DFT code's, with r²SCAN's for PBEsol. A measurement from the Fermi level is higher by that level's height over the edge. Against measurements, this study's HSE06 values (r²SCAN's at metals) were off on average by 0.32 eV (28.4%) in 55 shifts of atoms at interfaces or defects (with the right sign in 50 of the 51 of 0.3 eV or more), 0.33 eV (12.1%) in 16 shifts between layers (with the right sign in 16 of the 16 of 0.3 eV or more) and 0.42 eV (42% of a typical shift of 1 eV) in 38 lines counted from another element's or from a metal's Fermi level. Our marks are 25% with nine right signs in ten for each of the first two groups, and 0.5 eV for the third. By those, the first misses. Without GeO₂'s values, whose miss led us to change Ge's PAW file, the first group was 0.29 eV (26.6%) off, and the first misses. 49 more measured values have no calculated one. A measured peak's assignment to a bonding is itself often inferred, and some were measured on another shell, as Ga's and Ge's 3d. Of the shifts in the first two groups, Ga's 6 were 0.39 eV (55%) off, too small. As a test of the frozen core, HSE06's shifts between gas molecules were set against all-electron ΔSCF in PySCF: Ga 2p was, on average over 2 shifts, 0.08 eV (5%) too large. Each value is one atom's, in one small model, and atoms of one bonding differ by a few tenths of an eV in a glass. The core is frozen but for the hole."], "members": [{"member": "a vacancy of O (built at O142), 0.8 Å into the β-Ga₂O₃ from interface 2: Ga13, 2.2 Å from the defect's centre, with bonds to five O", "note": "With the defect in charge +2, 7 bonds beyond the defect's own atoms have formed or broken, so the changes include a rearrangement of the stack."}, {"member": "a vacancy of O (built at O142), 0.8 Å into the β-Ga₂O₃ from interface 2: Ga5, 2.4 Å from the defect's centre, with bonds to five O", "note": "With the defect in charge +2, 7 bonds beyond the defect's own atoms have formed or broken, so the changes include a rearrangement of the stack."}, {"member": "a vacancy of O (built at O102), 3.1 Å into the β-Ga₂O₃ from interface 2: Ga19, 3.0 Å from the defect's centre, with bonds to four O", "r²SCAN": 1.14, "PBEsol": 1.0}, {"member": "a vacancy of O (built at O67), 6.0 Å into the β-Ga₂O₃ from interface 2: Ga31, 2.3 Å from the defect's centre, with bonds to five O", "HSE06": 1.01, "r²SCAN": 0.98, "PBEsol": 0.93}]}]}